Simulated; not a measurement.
{"formula": "GaTiF6", "space_group": "P-1", "property": "surface energy and band edges", "of": {"face": "(1 0 -1)", "termination": "F, with F at 0.67 Å and GaTiF2 at 1.71 Å beneath it as cut"}, "method": {"name": "r²SCAN+U (U = 1.4 eV on Ti) on a slab", "program": "dft"}, "notes": ["The cut isn't flat, but goes round some atoms.", "The cut breaks 10.6 Ga–F (1.88 Å) bonds per nm², for the two new faces together.", "In the slab, the orbitals that have a U started from the crystal's own filling. The free atoms were slightly shaken. The outer ions' other fillings weren't searched, and one may lie lower.", "The slab is bare and stoichiometric. A learned potential (PET-OMat) chose its cut and starting positions, from which r²SCAN+U relaxed it, with its middle held.", "The remaining notes are on the crystal's structure and ground state.", "In our tests on five chlorides and bromides, the gap in r²SCAN with a U was up to 1.5 eV too narrow. We have tested no fluoride, whose gap may be several eV too narrow.", "r²SCAN+U can choose the wrong magnetic order, or give one to a crystal that really has none.", "A U can give moments to a compound with one d electron that really has none, as it does the metal SrVO₃, and VO₂, whose ions really pair.", "With a U, an order of the d orbitals can distort a crystal far more than it really does."], "caution": "Some of these results are doubtful; see the notes after them.", "structure": {"cell": {"a": 5.009, "b": 5.07, "c": 5.35, "alpha": 62.83, "beta": 62.18, "gamma": 60.85}, "sites": [["Ga", "1a", 0, 0, 0], ["Ti", "1h", 0.5, 0.5, 0.5], ["F", "2i", 0.1222, 0.7536, 0.7632], ["F", "2i", 0.2505, 0.6492, 0.2404], ["F", "2i", 0.3593, 0.1285, 0.7508]], "relaxed_in": "r²SCAN+U (U = 1.4 eV on Ti)", "starting_structure": "a calculated one, made by putting other elements into a structure from the Materials Project or the Crystallography Open Database and relaxing it with the learned potential PET-OMat", "slab": {"atoms": 32, "thickness_A": 10.7, "surface_cell": {"a": 5.07, "b": 7.41, "gamma": 88.6}}}, "values": {"surface_energy_J_per_m2": null, "ionisation_energy_eV": null, "electron_affinity_eV": null}, "ground_state": {"method": "r²SCAN+U", "program": "dft", "energy_above_hull_meV_per_atom": 0, "magnetic_order": "ferromagnetic", "kind_of_order_is_decided_in_this_method": false}, "notes_on_the_results": {"notes": ["The slab, or the cell that it's set against, may not have kept the crystal's state of spins and orbitals. So its figures are unreliable, and none is given as a value.", "The remaining notes are on the crystal's structure and ground state.", "The crystal's relaxation began in space group R-3 with 8 atoms in the primitive cell, and didn't keep that symmetry.", "The magnetic order is undecided, since the lowest states are too close to rank with confidence.", "The gap depends on the order: in r²SCAN+U and on the same k-points, another state, with opposed spins and no net moment, has a gap that is 0.10 eV wider."], "on_the_method": {"known_error": "None applies, since it gives no value."}}, "run_times": {"this_property": ["The learned potential PET-OMat, first guess at the structure, which DFT may not use (8 atoms): 7 s on 4 vCPUs (Intel Xeon).", "The learned potential PET-OMat, screening and relaxations of candidate slabs, 3 runs (at most 96 atoms): from 77 s (1 face) to 5.3 min (12 faces) on 16 vCPUs, summing to 8.3 min.", "r²SCAN+U relaxation in a fixed cell, 9 runs (spin-polarised): from 11 s (8 atoms, 108 k-points, 5 steps) to 1.7 min (32 atoms, 12 k-points, cell with vacuum, 8 steps) on 16 vCPUs, summing to 8.0 min.", "r²SCAN+U single point, 3 runs (8 atoms, spin-polarised): from 10 s (108 k-points) to 14 s (120 k-points) on 4 vCPUs, summing to 35 s.", "r²SCAN+U single point, 3 runs (32 atoms, 12 k-points, cell with vacuum): 11 to 15 s each on 16 vCPUs, summing to 38 s.", "r²SCAN+U single point with band energies (8 atoms, 4×4×4 k-mesh, bands at 1 k-point, spin-polarised): 9 s on 4 vCPUs (AMD EPYC).", "HSE06 single point with band energies (8 atoms, 4×4×4 k-mesh, bands at 1 k-point, spin-polarised): 29 s on 16 vCPUs (AMD EPYC).", "Together these used 4.7 vCPU-hours.", "These runs were for 3 cuts of its faces together."]}}